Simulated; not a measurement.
{"formula": "CrP3O9", "space_group": "C2/c", "property": "refractive index and optical absorption", "method": {"name": "r²SCAN+U by independent particles, moved to HSE06's gap, without excitons, local fields, phonons or spin–orbit coupling", "program": "dft", "known_error": "We have no test on magnets, and in our tests on 54 other crystals with direct gaps over 1.2 eV, it missed the refractive index measured below the gap by 3% on average."}, "notes": ["In a magnet one shift for all transitions is crude, and those within an ion's own shell, which colour many such crystals, are missing.", "The onsets share the error of HSE06's gap. In our tests on 44 magnetic insulators of 3d metals, HSE06 missed the measured gap, mostly an edge of absorption, by 0.7 eV on average, and was usually too wide.", "The remaining notes are on the crystal's structure and ground state.", "In our tests on oxides, the gap in r²SCAN with a U missed measured ones by 0.5 eV on average, and was about as often too wide as too narrow.", "r²SCAN+U can choose the wrong magnetic order, or give one to a crystal that really has none."], "caution": "Some of these results are doubtful; see the notes after them.", "structure": {"cell": {"a": 13.074, "b": 6.457, "c": 9.355, "beta": 126.18}, "sites": [["Cr", "4c", 0.25, 0.25, 0], ["P", "4e", 0, 0.4553, 0.25], ["P", "8f", 0.1145, 0.0952, 0.1791], ["O", "4a", 0, 0, 0], ["O", "8f", 0.0571, 0.311, 0.1775], ["O", "8f", 0.1025, 0.4271, 0.9074], ["O", "8f", 0.1403, 0.0288, 0.8314], ["O", "8f", 0.2236, 0.1321, 0.1709]], "relaxed_in": "r²SCAN+U (U = 1 eV on Cr)", "starting_structure": "a calculated one from the Materials Project"}, "values": {"refractive_index_at_long_wavelengths": 1.63, "electronic_permittivity": 2.67, "refractive_index_at_589_nm": 1.65, "refractive_index_at_589_nm_by_polarisation": {"along b": 1.63, "at 53° from a": 1.65, "at 17° from c": 1.67}, "birefringence_at_long_wavelengths": 0.031, "birefringence_at_589_nm": 0.033, "abbe_number": 60, "onset_of_direct_absorption_at_1_per_μm_eV": 5.48, "onset_above_band_gap_eV": 0.09, "onset_of_direct_absorption_at_10_per_μm_eV": 6.51, "direct_absorption_at_589_nm_per_μm": 0, "efficiency_of_an_ideal_solar_cell_0.5_μm_thick_by_direct_absorption_percent": 0.0}, "ground_state": {"method": "r²SCAN+U", "program": "dft", "energy_above_hull_meV_per_atom": 11, "magnetic_order": "antiferromagnetic"}, "notes_on_the_results": {"notes": ["Every transition is moved up by 1.64 eV, which makes the least direct gap 5.41 eV, as in HSE06. The band gap in HSE06 is 5.39 eV, and without phonons nothing is absorbed between the two.", "The transition across r²SCAN+U's least direct gap is forbidden or nearly so: its Kane energy 2|p|²/m is under 0.01 eV. The first transition at that point whose mean Kane energy is 1 eV or more lies 2.77 eV higher.", "Some polarisation reaches 1 per μm at 5.46 eV, but from 5.99 to 6.31 eV none does, and only at 6.35 eV do they all. The first polarisation lies at 8° from c and the last along b, 90° apart. In between, the strongest absorption falls back to 0.00 per μm, at 6.12 eV.", "Up to 12 eV, the mean ε₂, smoothed, has peaks of 0.23 at 5.7 eV, 1.1 at 6.9 eV and 1.6 at 7.8 eV.", "A weaker band lies below the main absorption, and the onset at 1 per μm may be either's.", "The remaining notes are on the crystal's structure and ground state.", "The crystal lies 11 meV per atom above another structure of this formula, a measured one (COD 2106239) in space group P2_1/c."]}, "run_times": {"this_property": ["HSE06 single point with band energies (52 atoms, 12 k-points, bands at 6 k-points, spin-polarised): 69 s on 32 vCPUs (AMD EPYC).", "r²SCAN+U single point with independent-particle optics, 2 runs (52 atoms, 60 k-points, spin-polarised): 61 s (1 k-point for the optics, 105 empty bands) and 52 min (162 empty bands) on 16 vCPUs (AMD EPYC).", "Together these used 15 vCPU-hours."]}}